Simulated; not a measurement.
{"formula": "Mn2B", "space_group": "I4/mcm", "property": "electric field gradients and quadrupole couplings", "method": {"name": "r²SCAN", "program": "dft", "known_error": "In our tests on 74 crystals, none a known magnet or with a U, 83 quadrupole couplings lay typically 10% from the measured ones, but small ones can be far off, and in four salts with nearly degenerate d orbitals Fe's Mössbauer splittings were mostly 1.6 to 3 times too large."}, "notes": ["The gradients are for atoms at rest. Vzz is the tensor's principal value of largest size. A coupling is the size of eQVzz/h, for the isotope's tabulated quadrupole moment Q (Stone, IAEA, INDC(NDS)-0833, 2021).", "The remaining notes are on the crystal's structure and ground state.", "r²SCAN can give a metal moments that are too large, or that the real one lacks, and can choose the wrong order."], "caution": "Some of these results are doubtful; see the notes after them.", "structure": {"cell": {"a": 5.097, "c": 4.229}, "sites": [["Mn", "8h", 0.1625, 0.6625, 0], ["B", "4a", 0, 0, 0.25]], "relaxed_in": "r²SCAN", "starting_structure": "a measured one from the Crystallography Open Database"}, "values": {"sites": {"Mn": {"Vzz_1e21_V_per_m2": 2.29, "asymmetry": 0.56, "isotope": "55Mn", "quadrupole_coupling_size_MHz": 18.2, "highest_NQR_line_MHz": 5.19}, "B": {"Vzz_1e21_V_per_m2": 0.92, "asymmetry": 0.38, "Vzz_axis": "along c (towards a neighbouring B)", "isotope": "11B", "quadrupole_coupling_size_MHz": 0.899, "highest_NQR_line_MHz": 0.46}}}, "ground_state": {"method": "r²SCAN", "program": "dft", "energy_above_hull_meV_per_atom": 40, "magnetic_order": "ferrimagnetic"}, "notes_on_the_results": {"notes": ["By Löwdin's projections, B's p orbital along the axis of Vzz holds 0.80 electrons, and the two across it 1.03 each on average. These counts move charge from anions to cations, so they compare only between sites with like neighbours, and to about 0.03 electron. They can explain a change of tens of percent in a gradient, but no smaller one.", "At Mn, a coarser mesh of k-points may change the gradient by up to a quarter, or by 0.04 × 10²¹ V/m² where it is small.", "The gradients are those of the magnetic state, whose order, uneven filling of the orbitals or slight distortion can give a site a gradient or an asymmetry that the structure's symmetry forbids. Where it makes a site's atoms differ, the largest is given. Vzz runs from −1.63 to +2.29 at Mn. An NQR line leaves out the hyperfine field of that order, which would split it.", "The remaining notes are on the crystal's structure and ground state.", "In its magnetic order, a distortion strains the crystal by up to 1.0% and shifts atoms by up to 0.01 Å, which is averaged out in the structure that is given."]}, "run_times": {"this_property": ["r²SCAN single point with electric field gradients, 2 runs (6 atoms, spin-polarised): 74 s (20×20×20 k-mesh) and 99 s (15×15×15 k-mesh) on 16 vCPUs (AMD EPYC).", "r²SCAN single point (6 atoms, 12×12×12 k-mesh, spin-polarised): 87 s on 4 vCPUs (AMD EPYC).", "Together these used 52 vCPU-minutes."]}}